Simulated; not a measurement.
{"formula": "Cs2LiLa(BO3)2", "space_group": "Pbcm", "property": "lattice thermal conductivity", "of": {"temperature_K": 600}, "method": {"name": "the phonons' Boltzmann equation with three-phonon, four-phonon and isotope scattering, and wave-like tunnelling between branches, on forces from r²SCAN", "program": "The DFT code, phono3py 4.13 and FourPhonon 1.3, with our own scripts for the force constants", "known_error": "In our tests near 300 K, some in PBEsol, crystals that were too anharmonic for this method or had imaginary modes came out at 0.3 to 4 times the measured value."}, "notes": ["Wavevectors q are in the reciprocal axes of the conventional cell.", "The remaining notes are on the crystal's structure and ground state.", "The gap in r²SCAN is typically 20 to 30% too narrow, by our tests."], "caution": "Some of these results are doubtful; see the notes after them.", "structure": {"cell": {"a": 7.301, "b": 10.066, "c": 10.416}, "sites": [["Cs", "8e", 0.2253, 0.0763, 0.0533], ["Li", "4d", 0.055, 0.3373, 0.25], ["La", "4d", 0.3561, 0.7253, 0.25], ["B", "4c", 0.8169, 0.25, 0], ["B", "4d", 0.3434, 0.4289, 0.25], ["O", "4c", 0.626, 0.25, 0], ["O", "4d", 0.191, 0.51, 0.25], ["O", "4d", 0.3194, 0.2924, 0.25], ["O", "4d", 0.484, 0.9839, 0.25], ["O", "8e", 0.094, 0.7115, 0.6101]], "relaxed_in": "r²SCAN", "starting_structure": "a measured one from the Crystallography Open Database"}, "values": {"conductivity_W_per_m_K": null}, "ground_state": {"method": "r²SCAN", "program": "dft", "energy_above_hull_meV_per_atom": 0, "magnetic_order": "none"}, "notes_on_the_results": {"notes": ["The conductivity isn't settled, since the calculation gives its phonons a mean width of 13.2% of their frequencies, which is too wide for the method, whose limit is 8%. That width may be the method's error, since the crystal has stiff bonds, with phonons up to 1347 cm⁻¹, and where such bonds swing, as in a molecular ion, this method can overstate four-phonon scattering. Without four-phonon scattering, whose calculated rates are unsure once they are so high, the mean width would be 5.8%. The fitted force constants give no imaginary phonon.", "The solution itself came to 0.67 W/(m K), as a mean over directions. That and the figures below may be far off, and count as no values. In our tests, crystals that were too anharmonic mostly came out at 0.4 to 0.9 times their measured conductivities, but CuI at 4 times. The force constants were fitted to the forces in 36 randomly displaced supercells, with Born charges found by perturbation theory with r²SCAN.", "By direction, the solution came to 0.62 W/(m K) along a, 0.62 along b and 0.76 along c.", "The heat capacity is 2.28 MJ/(m³ K). In displacements as large as classical thermal motion's, the cubic forces are 23% of the harmonic ones. The strongest bonds set that figure, which says little of a loosely held atom. Over all the modes, most of which carry little heat, the phonons' widths are on average 13.2% of their frequencies, and would be 5.8% without four-phonon scattering. Four-phonon collisions make 32% of the scattering of those that carry the heat.", "Half of the heat is carried by phonons below 43 cm⁻¹, and nine tenths below 304, in a spectrum that reaches 1347 and whose widest gap runs from 931 to 1201. Half is carried by free paths of over 1.8 nm, in modes that hold 1.2% of the heat capacity. Half is carried by phonons that are faster than 1.7 km/s, and half by those that live longer than 1.5 ps. These medians follow whichever modes still carry the heat, so more scattering can raise them.", "By frequency, in steps of 50 cm⁻¹ from zero, the shares of the heat are 55, 18, 5, 2, 3, 5, 5, 1, 0 and 1%, with 5% above 500. By branch, counted from the lowest at each wavevector, the first 6 carry 20, 14, 5, 4, 3 and 2%, and the other 138 together 53%.", "These are the 8 modes with the largest shares of the heat on this mesh of 125 wavevectors, each with its number of equivalent wavevectors, its frequency, speed and lifetime, and their joint share: branch 1 at q = (0, 1/5, 0), ×2, 13 cm⁻¹, 1.9 km/s, 36 ps, 7.1%; branch 2 at q = (0, 0, 1/5), ×2, 15 cm⁻¹, 2.3 km/s, 17 ps, 4.5%; branch 1 at q = (0, 0, 1/5), ×2, 13 cm⁻¹, 2.0 km/s, 15 ps, 3.0%; branch 1 at q = (0, 1/5, 1/5), ×4, 20 cm⁻¹, 1.9 km/s, 6.2 ps, 2.3%; branch 2 at q = (0, 1/5, 1/5), ×4, 24 cm⁻¹, 2.2 km/s, 4.6 ps, 2.2%; branch 3 at q = (1/5, 1/5, 0), ×4, 26 cm⁻¹, 2.1 km/s, 4.1 ps, 2.1%; branch 5 at q = (1/5, 0, 0), ×2, 36 cm⁻¹, 3.1 km/s, 2.4 ps, 2.0%; branch 7 at q = (0, 1/5, 1/5), ×4, 40 cm⁻¹, 2.9 km/s, 2.3 ps, 1.9%. The modes nearest Γ also stand for the longer waves that the mesh misses, so their shares, and those of the lowest frequencies, depend on the mesh. The four-phonon rates are sampled at random, so the lifetime and share of a mode that is scattered mostly that way can be far off.", "It would be 25% higher without four-phonon scattering, 1% higher with one isotope of each element, and the same by relaxation times, which treat every collision as resisting the flow. Tunnelling between modes gives 62% of it, or 0.42 W/(m K), which is left out of the shares of the heat above. Our own correction for the longest sound waves, which phono3py's mesh samples poorly, gives 5% of the conductivity. In grains of 100 nm, whose walls scatter every phonon, it is 0.65 W/(m K), or 97% as much. That includes 0.42 W/(m K) of tunnelling, which was calculated again with the walls' scattering added to the modes' widths. Of the heat in those grains, tunnelling aside, half is carried below 48 cm⁻¹ and nine tenths below 307, and the lowest three branches carry 34%. With tunnelling, the conductivity within such a grain is 0.62 W/(m K) along a, 0.58 along b and 0.74 along c. Tunnelling isn't calculated again for the mean values without four-phonon scattering and with one isotope of each element, but is held at 0.42 W/(m K).", "By the fitted force constants, the lowest optical mode at Γ is 21 cm⁻¹, with 87% of its kinetic energy on Cs and 11% on O; and the lowest mode of the waves that double the cell, at q = (1/2, 0, 0), is 19 cm⁻¹, with 89% of its kinetic energy on Cs. Under 40 cm⁻¹ the fit can be off by tens of cm⁻¹, and can hide a weak instability. A mode can be low because its atoms are heavy, so these shares needn't show which atom is held most loosely.", "At 600 K its phonons are strongly damped. Heat then also shifts their frequencies, which is left out, and can change the value by a third or more. The widths and the four-phonon share may be too high, and the conductivity too low, since the crystal has stiff bonds, with phonons up to 1347 cm⁻¹, and where such bonds swing, as in a molecular ion, this method can overstate four-phonon scattering.", "A separate calculation of its harmonic spectrum, by frozen waves, found no imaginary mode at its own wavevectors."]}, "run_times": {"this_property": ["Drawing of randomly displaced supercells: 4 s on 4 vCPUs (AMD EPYC).", "r²SCAN single point, 40 runs: from 10 s (144 atoms, 1 k-point) to 94 s (240 atoms, 2 k-points) on 16 vCPUs, summing to 20 min.", "r²SCAN DFPT permittivity and Born charges with their ground state (48 atoms, 16 k-points, further k-points of its own for the field's response): 38 s on 16 vCPUs (Intel Xeon).", "phono3py and FourPhonon, phonon Boltzmann transport with three-phonon scattering and randomly sampled four-phonon processes, after a fit of force constants to given forces (48 atoms, 125 three-phonon q-points): 9.2 min on 16 vCPUs (Intel Xeon).", "Together these used 8.1 vCPU-hours."]}}